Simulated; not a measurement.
{"formula": "La2Pd3AgAs4", "space_group": "P-4m2", "property": "orbital make-up of the electronic states", "method": {"name": "r²SCAN, with Löwdin's projections of the states", "program": "our DFT code", "known_error": "In our tests on 61 crystals, our DFT code and VASP agreed within 0.05 eV on a centre and 1 point on a share nine times in ten, but another choice of orbitals often changes a share by 10 to 60% of itself, and typically moves a centre by 0.1 eV, or by 0.3 for an early metal's d and 0.7 for a metal's p."}, "notes": ["Our DFT code projects the states on free atoms' orbitals, made orthogonal by Löwdin's method, and our own script averages over energy, so counts and shares are approximate.", "A shell's centre is the mean energy of the middle 80% of its filled states, over all its element's atoms, and its marks are the means around their 10% and 90% points. Its count includes its share of the bonds, so a formally empty shell has one too.", "Energies are from the Fermi level, and states are counted down to −12 eV, or −17 for La 5d, As 4s and As 4p. A shell may have gaps between its marks, so its centre is a mean and needn't be a level. Weight in a distant band can pull a mark far out, and the centre too.", "Densities of states are of both spins, and are converged to about 5%, except beside narrow peaks and in dips. Those at the Fermi level are averaged over about 0.1 eV, so beside a steep edge they take in its tail.", "The rest of the states lies in shells that aren't named, such as most elements' outer s, or in no orbital, as between the atoms. Most metals' empty p shells aren't projected on, so their neighbours' counts and shares take in part of that weight.", "The d shell of La is wide enough to take in part of the neighbours' states, so its weight in the filled states and at the Fermi level can be too high.", "The f shell of La is empty in the free atom, so its count is mixed in from other states, and its weight in the filled states and at the Fermi level depends much on the projection."], "structure": {"cell": {"a": 4.486, "c": 10.022}, "sites": [["La", "2g", 0, 0.5, 0.2559], ["Pd", "1a", 0, 0, 0], ["Pd", "2g", 0, 0.5, 0.6126], ["Ag", "1b", 0.5, 0.5, 0], ["As", "1c", 0.5, 0.5, 0.5], ["As", "1d", 0, 0, 0.5], ["As", "2g", 0, 0.5, 0.8606]], "relaxed_in": "r²SCAN", "starting_structure": "a calculated one from the Alexandria database"}, "values": {"filled_shells": {"La 5d": {"electrons_per_atom": 2.1, "centre_eV": -2.94, "lower_mark_eV": null, "upper_mark_eV": -0.7}, "La 4f": {"electrons_per_atom": 0.2, "centre_eV": -1.86, "lower_mark_eV": -5.2, "upper_mark_eV": -0.2}, "Pd 4d": {"electrons_per_atom": 9.2, "centre_eV": -3.68, "lower_mark_eV": -5.6, "upper_mark_eV": -1.7}, "Ag 4d": {"electrons_per_atom": 9.7, "centre_eV": -5.37, "lower_mark_eV": -6.0, "upper_mark_eV": -3.6}, "As 4s": {"electrons_per_atom": 1.6, "centre_eV": -11.51, "lower_mark_eV": -12.7, "upper_mark_eV": -5.4}, "As 4p": {"electrons_per_atom": 3.6, "centre_eV": -3.78, "lower_mark_eV": -6.2, "upper_mark_eV": -0.9}}, "states_at_the_fermi_level_per_eV_per_atom": 0.33, "mean_states_per_eV_per_atom_in_ranges_from_the_fermi_level": {"−1.5 to 0 eV": 0.47, "−0.3 to 0 eV": 0.32, "0 to 0.3 eV": 0.39, "0 to 1.5 eV": 0.39}, "shares_at_the_fermi_level_percent": {"As 4p": 40, "Pd 4d": 25, "La 5d": 17, "La 4f": 7, "As 4s": 4, "Ag 4d": 2, "the rest": 5}, "states_at_the_fermi_level_per_eV_per_atom_of_its_element": {"La 5d": 0.28, "La 4f": 0.11, "Pd 4d": 0.28, "Ag 4d": 0.073, "As 4s": 0.032, "As 4p": 0.33}}, "ground_state": {"method": "r²SCAN", "program": "our DFT code", "energy_above_hull_meV_per_atom": 34, "magnetic_order": "none"}, "notes_on_the_results": {"notes": ["Part of La 5d lies far down, among the s bands, which pull its lower mark down to −8.9 eV, so that isn't given as a value.", "Within 1.5 eV of the Fermi level the density of states, per eV and atom and averaged over about 0.1 eV, is highest (0.92) at the upper end of that range. Within 1.5 eV of the Fermi level it is lowest (0.22) at +0.85 eV."]}, "run_times": {"this_property": ["Our DFT code, r²SCAN single point with density of states (10 atoms, 256 k-points, 1,575-point k-mesh for the density of states): 33 s on 16 vCPUs (AMD EPYC)."]}}